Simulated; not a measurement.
{"formula": "HgSnSe", "space_group": "P3m1", "property": "surface energy and work function", "of": {"face": "(0 0 0 1)", "terminations": ["Hg, with Sn at 1.87 Å beneath it as cut", "Se, with Sn at 1.43 Å beneath it as cut"]}, "method": {"name": "r²SCAN+rVV10 on a slab", "program": "dft", "known_error": "In our r²SCAN tests, work functions were 0.2 eV too low on average and up to 0.7 (37 faces of 16 crystals), and five elements' mean surface energies within 21% of measurement; compounds' are untested."}, "notes": ["The surface stress is rough: in our test on one face of a metal, it went from 0.8 to 1.9 N/m with the mesh and the thickness.", "The cut breaks 19.4 Hg–Se (3.17 Å) bonds per nm², for the two new faces together.", "The slab's two sides differ, so its energy and stress are their means, and any pair of numbers is in the order of the terminations.", "The slab is bare and stoichiometric. A learned potential (PET-OMat) chose its cut and starting positions, from which r²SCAN+rVV10 relaxed it, with its middle held. A reconstruction may have been missed, and no other thickness was tried.", "The values leave out spin–orbit coupling."], "caution": "The crystal's structure or ground state is in some doubt; see the notes after the results.", "values": {"mean_surface_energy_J_per_m2": 0.48, "work_function_eV": [3.33, 5.41], "mean_tensile_surface_stress_averaged_over_directions_N_per_m": 1.4, "outer_atoms_move_out_from_slab_middle_A": [{"Hg": 0.36}, {"Se": 0.11}]}, "structure": {"cell": {"a": 4.23, "c": 5.324}, "sites": [["Hg", "1a", 0, 0, 0], ["Sn", "1b", "1/3", "2/3", 0.3514], ["Se", "1c", "2/3", "1/3", 0.6195]], "relaxed_in": "r²SCAN+rVV10", "starting_structure": "a calculated one from the Alexandria database", "slab": {"atoms": 9, "thickness_A": 16.0, "surface_cell": {"a": 4.23, "b": 4.23, "gamma": 120.0}}}, "ground_state": {"method": "r²SCAN+rVV10", "program": "dft", "energy_above_hull_meV_per_atom": 82, "magnetic_order": "none"}, "notes_on_the_results": {"notes": ["Another cut of this face gives 0.54 J/m², as the mean of its two sides.", "The remaining notes are on the crystal's structure and ground state.", "Another structure of this formula, one from Alexandria in space group Cmme, lies 39 meV per atom below the crystal.", "The ground state's bands, in r²SCAN+rVV10, touch or overlap only slightly, and that functional can close a real gap.", "Spin–orbit coupling takes the ground state's density of states at the Fermi level from 0.13 to 0.15 per eV per atom."]}, "run_times": {"this_property": ["The learned potential PET-OMat, first guess at the structure, which DFT may not use (3 atoms): 7 s on 4 vCPUs (AMD EPYC).", "The learned potential PET-OMat, screening and relaxations of candidate slabs, 3 runs (at most 112 atoms): from 38 s (1 face) to 3.4 min (13 faces) on 16 vCPUs, summing to 4.8 min.", "r²SCAN+rVV10 relaxation in a fixed cell, 6 runs (cell with vacuum): from 18 s (9 atoms, 81 k-points, 5 steps) to 2.5 min (21 atoms, 36 k-points, 10 steps) on 16 vCPUs, summing to 7.2 min.", "r²SCAN+rVV10 single point, 7 runs: from 33 s (12 atoms, 143 k-points, cell with vacuum) to 1.8 min (24 atoms, 77 k-points, cell with vacuum) on 16 vCPUs (Intel Xeon), summing to 7.8 min.", "r²SCAN+rVV10 single point, 4 runs: from 20 s (9 atoms, 169 k-points, cell with vacuum) to 2.1 min (3 atoms, 2,418 k-points) on 4 vCPUs (Intel Xeon), summing to 4.4 min.", "r²SCAN+rVV10 single point with band energies, 3 runs (cell with vacuum): from 73 s (21 atoms, 78 k-points, bands at 21 k-points) to 3.5 min (24 atoms, 77 k-points, bands at 22 k-points) on 16 vCPUs, summing to 7.1 min.", "Together these used 7.5 vCPU-hours.", "These runs were for 6 cuts of its faces together."]}}